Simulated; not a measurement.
{"defect": "interstitial H", "place": "7.3 Å into the GaAs from interface 2, the lower As-terminated (001) face of GaAs under Al₂O₃", "stack": "Al₂O₃ on As-terminated GaAs(001)", "series": ["interstitial H in a stack of Al₂O₃ on As-terminated GaAs(001), by its depth at interface 1, the upper As-terminated (001) face of GaAs under Al₂O₃"], "model": "The clean cell has 242 atoms and is 11.3 × 11.3 Å in the plane. It repeats 19 Å of GaAs and 12 Å of amorphous Al₂O₃, with no vacuum. The cell is a periodic stack of 19 Å of GaAs(001), at its own r²SCAN lattice in the plane, and 12 Å of amorphous Al₂O₃, of about 3.1 g/cm³. The channel's two faces have 12 As–Al and 4 As–H bonds, and 4 As–As between their own atoms. The film has just enough oxygen to close every shell. The learned potentials NEP89 and PET-MAD melted the film and cooled it over about 110 ps, with restraints that kept the faces' chosen bonds, the layers and a small dipole, and kept it from crystallising. It was chosen from several such quenches for a clean gap and a weak field in the channel, in r²SCAN. r²SCAN made and undid 24 defects in it, to let it settle, and relaxed its atoms and its period. A real interface has many local structures, and this is only one model. Its faces' As was allowed to bond to the film's metal but not to O, which sets a large dipole. Eight As atoms there are threefold. In HSE06 the film's bands, and probably its defects' levels with them, lie 1.0 eV lower against the channel than on a cation-terminated (001) face, and the barrier for electrons is 0.4 eV in place of 1.4. Measured barriers are nearer the latter.", "method": "Plane-wave PAW DFT in our DFT code, with waves that fade out about a cutoff of 510 eV and end at 561, the one k-point (¼, ¼, ¼) and 0.01 eV of Gaussian smearing. The meta-GGA r²SCAN and the screened hybrid HSE06 each relaxed all the atoms, at a fixed lattice. The learned potential PET-MAD, which knows no charge, relaxed 70 starts near this site and proposed 26 forms. Rough neutral single points, and then the relaxed states' orbitals, suggested which charges could be stable with the Fermi level between about -0.2 and 1.5 eV on HSE06's scale below. No charge past ±4 was tried, nor past ±2 in a cell that differs from the clean one only by an O atom or an added H. r²SCAN relaxed the likeliest forms, and some that were built by rule, with the charge +1, 0 or −1. In each charge that it held, it also relaxed any new form among the lowest two that another learned potential found from those forms and 32 or more distortions. That search had two rounds, whose starts and forms are counted together, repeats included. The second had more and other distortions, and handed up to twice as many forms to r²SCAN. HSE06 relaxed the lowest of them and further starts, with the charge +1, 0 or −1. Each charge's lowest state was then solved again, in every functional, with a free spin and a search for lower electronic states. A charge counts only if it stays at the defect. Its periodic images are removed by this study's own solution of Komsa and Pasquarello's model, with a Gaussian charge and a fitted dipole between layers of calculated permittivity, lined up at the far atoms. As a check, HSE06 relaxed each state again in a cell of twice the area, without that search. A layer's band edges are calculated apart, in the same functional on a k-mesh, and lined up by the potential at its inner atoms. They are the bulk material's, and lack a thin layer's confinement, though a monolayer's are those of the lone sheet. A crystal's have r²SCAN's shift from spin–orbit coupling, which nothing else has, and a glass's lie in the tails of its bands. No energy has vibrations or temperature.", "known_errors": "Against 10 measured levels of dangling bonds at Si and SiC under SiO₂, HSE06 was 0.58 eV off on average (28% of the gap). That failed our check, as it did no better between like cases than predicting no change. On Si its +1/0 levels were on average 0.31 eV too low (28%), and its 0/−1 levels 0.13 eV too high (12%). On SiC those of a C adatom over a second-layer C, which may not be the measured centre, were 2.01 eV too high (62%). Against 46 measured levels of main-group defects in bulk crystals, placed in the middle of such stacks' channels, HSE06 gave a value for 43, and was 0.13 eV off on average (7% of the gap). That missed our marks, but beat predicting no change between like cases. Against 24 measured levels of transition metals placed likewise, HSE06 was 0.18 eV off on average (13% of the gap). That passed our check. Against 9 measured levels in insulators, which are less surely assigned, HSE06 gave a value for 7, and was 0.54 eV off on average (8% of the insulator's calculated gap), mostly too low. That missed our marks, but beat predicting no change between like cases. Against 36 measured valence offsets at insulators, HSE06 was 0.73 eV off on average (36% of their size), mostly too low. That missed our marks, but beat predicting no change between like cases. HSE06's isotropic hyperfine couplings were a median of 22% from 9 measured ones. That missed our marks, but beat predicting no change between like cases. This stack's HSE06 barrier for holes from GaAs into amorphous Al₂O₃, as a mean over its interfaces, is 1.01 eV (36%) over the median of 3 laboratories' measurements, which span 0.7 eV. This stack's HSE06 barrier for electrons from the valence edge of GaAs into amorphous Al₂O₃, as a mean over its interfaces, is 1.87 eV (54%) under the median of 2 laboratories' measurements. A 4×4 k-mesh moved r²SCAN's formation energies of seven defects by up to 0.03 eV (about 1%) in a stack on Si that is 12 Å wide, and a Si vacancy's by 0.18 eV (about 5%) in one of 11 Å. The search for forms had one round unless the method says two, and it can miss a lower one, above all in a glass. After one round, a harder search put some charge over 0.1 eV lower in r²SCAN in 18 of 70 random defects, by 0.55 eV on average (19% of those formation energies) and up to 1.3. After two, a third round did so in 8 of 50 others, by 0.47 eV on average (23% of those formation energies) and up to 1.0. A state with fewer than two unpaired electrons had our DFT code's light search for lower electronic states, and its standard one lowered none of 180 such states. In 139 defects, VASP's r²SCAN levels on the same structures differed by 0.02 eV on average (0.8% of the first layer's HSE06 gap).", "notes": ["In charge −1 it lies 9.5 Å into the GaAs from interface 1, the upper As-terminated (001) face of GaAs under Al₂O₃."], "conventions": "Edges, levels and orbitals count from each functional's own valence edge of GaAs, where that layer comes nearest to the defect. A formation energy has the Fermi level there, and exchanges atoms with H₂ molecules. Atoms keep their numbers in the clean stack. The near atoms' places count from the defect's centre, with z across the layers. Each is at its periodic image nearest that, so a bond may cross the cell's edge. An IAO charge is an atom's charge in our DFT code's intrinsic atomic orbitals. A distortion includes any shift of whole layers against each other, which so small a cell can exaggerate.", "band_edges_eV": {"HSE06": {"GaAs": {"valence": 0.0, "conduction": 1.25}, "amorphous Al₂O₃": {"valence": -3.69, "conduction": 1.75}}, "HISS": {"GaAs": {"valence": 0.0, "conduction": 1.62}, "amorphous Al₂O₃": {"valence": -4.28, "conduction": 2.23}}, "TASK": {"GaAs": {"valence": 0.0, "conduction": 1.56}, "amorphous Al₂O₃": {"valence": -3.42, "conduction": 2.7}}, "r²SCAN": {"GaAs": {"valence": 0.0, "conduction": 0.85}, "amorphous Al₂O₃": {"valence": -3.09, "conduction": 1.28}}, "G₀W₀ from HSE06, in the bulk crystal, on HSE06's scale, with no like correction to the defect's levels": {"known_error": "G₀W₀'s edges aren't shown to be better than the hybrids'. It has no vertex terms or vibrations, its gap of Si is 1.41 eV, or 26% over the 1.12 measured at room temperature, and a start from r²SCAN made seven crystals' gaps 6 to 15% narrower.", "GaAs": {"valence": -0.58, "conduction": 0.91}}}, "lowest held charges as the Fermi level rises through the gap of GaAs": {"HSE06": ["+1", "−1"], "HISS": ["+1", "−1"], "TASK": ["+1", "−1"], "r²SCAN": ["+1", "−1"]}, "charge_transition_levels": [{"charges": "+1/0", "eV": {"HSE06": 1.1, "HISS": 1.33, "TASK": 1.06, "r²SCAN": 0.79}, "against GaAs": {"in the gap": ["HSE06", "HISS", "TASK", "r²SCAN"]}, "in_HSE06": {"both_charges_can_be_the_lowest": false, "mass_weighted_distortion_angstrom_root_u": 2.8, "from the edges of GaAs, eV": {"over_valence": 1.1, "under_conduction": 0.15}, "from the edges of amorphous Al₂O₃, eV": {"over_valence": 4.79}, "at the fixed atoms of charge 0": {"vertical_level_eV": 0.77, "relaxation_energy_eV": 0.33}, "eV in a cell of twice the area": 1.19}}, {"charges": "+1/−1", "eV": {"HSE06": 0.84, "HISS": 1.07, "TASK": 0.78, "r²SCAN": 0.62}, "against GaAs": {"in the gap": ["HSE06", "HISS", "TASK", "r²SCAN"]}, "in_HSE06": {"both_charges_can_be_the_lowest": true, "mass_weighted_distortion_angstrom_root_u": 10.5, "note": "The two charges differ in their bonds, so the distortion and any relaxation energy include that rebonding, which may have a barrier.", "from the edges of GaAs, eV": {"over_valence": 0.84, "under_conduction": 0.41}, "from the edges of amorphous Al₂O₃, eV": {"over_valence": 4.53, "under_conduction": 0.91}, "eV in a cell of twice the area": 0.84}}, {"charges": "0/−1", "eV": {"HSE06": 0.57, "HISS": 0.81, "TASK": 0.5, "r²SCAN": 0.44}, "against GaAs": {"in the gap": ["HSE06", "HISS", "TASK", "r²SCAN"]}, "in_HSE06": {"both_charges_can_be_the_lowest": false, "mass_weighted_distortion_angstrom_root_u": 10.5, "note": "The two charges differ in their bonds, so the distortion and any relaxation energy include that rebonding, which may have a barrier.", "from the edges of GaAs, eV": {"over_valence": 0.57, "under_conduction": 0.68}, "from the edges of amorphous Al₂O₃, eV": {"over_valence": 4.26, "under_conduction": 1.18}, "eV in a cell of twice the area": 0.49}}], "charge_states": [{"charge": "+1", "formation_energy_eV": {"HSE06": 0.74, "HISS": 0.58, "r²SCAN": 0.94}, "in_HSE06": {"net_spin_moment_mu_B": 0, "atoms": [{"atom": "H243", "bonds_angstrom": {"As37": 1.531, "Ga46": 1.946}, "bond_angles_degrees": [166.6], "iao_charge": -0.04}, {"atom": "As37", "bonds_angstrom": {"H243": 1.531, "Ga29": 2.458, "Ga45": 2.462, "Ga30": 2.474}, "bond_angles_degrees": [97.7, 103.0, 105.8, 114.1, 116.0, 116.9], "iao_charge": 0.1, "iao_charge_in_the_clean_stack": -0.08}, {"atom": "Ga46", "bonds_angstrom": {"H243": 1.946, "As55": 2.401, "As54": 2.407, "As40": 2.414}, "bond_angles_degrees": [94.6, 94.8, 104.3, 117.8, 117.9, 118.7], "iao_charge": 0.21, "iao_charge_in_the_clean_stack": 0.09}], "new_bonds_angstrom": {"As37–H243": 1.53, "Ga46–H243": 1.95}, "broken_bonds_angstrom": {"As37–Ga46": 3.45}, "largest_move_of_a_host_atom_angstrom": {"within 5 Å": 0.57, "beyond": 0.1}, "included_correction_for_periodic_images_eV": 0.05, "near_atoms_angstrom": {"H243": [0.07, 0.1, -0.03], "As37": [-0.95, 0.94, -0.8], "Ga46": [1.0, -1.1, 1.19], "Ga29": [-2.26, -0.75, -2.01], "Ga30": [0.65, 2.27, -2.13], "As40": [2.2, -2.26, -0.55], "Ga45": [-2.23, 2.18, 0.9], "As54": [2.14, 0.67, 2.36], "As55": [-0.77, -2.25, 2.34], "As23": [-0.65, -2.21, -3.15], "As22": [2.14, 0.76, -3.32], "As38": [2.06, 3.51], "Ga25": [3.55, -0.75, -1.96], "Ga41": [3.49, 2.06, 0.84], "As36": [-3.58, -2.19, -0.54], "Ga32": [0.73, -3.73, -1.88], "As53": [-0.74, 3.48, 2.32]}}, "change of HSE06's formation energy in a cell of twice the area, eV": 0.01, "higher_forms_without_the_electronic_search": {"r²SCAN": [{"eV_higher": 0.03, "net_spin_moment_mu_B": 0, "new_bonds_angstrom": {"As53–H243": 1.53, "Ga62–H243": 1.86}, "broken_bonds_angstrom": {"As53–Ga62": 3.37}}, {"eV_higher": 0.08, "net_spin_moment_mu_B": 0, "new_bonds_angstrom": {"As37–H243": 1.54, "Ga45–H243": 1.85}, "broken_bonds_angstrom": {"As37–Ga45": 3.34}}, {"net_spin_moment_mu_B": 0, "new_bonds_angstrom": {"As53–H243": 1.52}, "broken_bonds_angstrom": {"As53–Ga63": 3.02}}]}}, {"charge": "0", "formation_energy_eV": {"HSE06": 1.84, "HISS": 1.91, "r²SCAN": 1.73}, "in_HSE06": {"net_spin_moment_mu_B": 1, "atoms": [{"atom": "H243", "bonds_angstrom": {"As37": 1.692, "Ga46": 1.697}, "bond_angles_degrees": [172.8], "iao_charge": -0.07}, {"atom": "As37", "bonds_angstrom": {"H243": 1.692, "Ga45": 2.419, "Ga29": 2.42, "Ga30": 2.434}, "bond_angles_degrees": [97.4, 99.5, 102.8, 115.4, 117.5, 118.5], "iao_charge": 0.01, "iao_charge_in_the_clean_stack": -0.08}, {"atom": "Ga46", "bonds_angstrom": {"H243": 1.697, "As40": 2.43, "As55": 2.43, "As54": 2.435}, "bond_angles_degrees": [101.4, 102.9, 106.5, 113.5, 115.0, 115.4], "iao_charge": 0.07, "iao_charge_in_the_clean_stack": 0.09}], "new_bonds_angstrom": {"As37–H243": 1.69, "Ga46–H243": 1.7}, "broken_bonds_angstrom": {"As37–Ga46": 3.38}, "largest_move_of_a_host_atom_angstrom": {"beyond": 0.13}, "hirshfeld_spins": {"As37": 0.28, "Ga46": 0.18, "H243": 0.05}, "hyperfine_couplings_MHz": [{"atom": "Ga46", "isotope": "Ga-69", "isotropic": 1000.3, "principal_values": [938.8, 939.2, 1122.9]}, {"atom": "As37", "isotope": "As-75", "isotropic": 422.3, "principal_values": [317.6, 318.4, 630.8]}, {"atom": "As40", "isotope": "As-75", "isotropic": 105.2, "principal_values": [98.0, 100.7, 116.9]}, {"atom": "As54", "isotope": "As-75", "isotropic": 37.7, "principal_values": [28.4, 30.0, 54.6]}], "localised_orbitals": [{"eV": 0.82, "spin": "up", "filling": 1.0, "share_on_the_near_atoms": 0.65, "largest_shares": {"As37": 0.23, "H243": 0.14, "Ga46": 0.11, "As40": 0.04}}], "included_correction_for_periodic_images_eV": 0.0, "near_atoms_angstrom": {"H243": [0.0, 0.0, 0.0], "As37": [-1.03, 1.01, -0.88], "Ga46": [0.9, -0.99, 1.05], "Ga29": [-2.27, -0.72, -2.02], "Ga30": [0.63, 2.28, -2.14], "As40": [2.22, -2.28], "Ga45": [-2.24, 2.19, 0.86], "As54": [2.16, 0.63, 2.37], "As55": [-0.71, -2.26, 2.35], "As23": [-2.2, -3.13], "As22": [2.14, 0.76, -3.31], "As38": [2.06, 3.5, -0.57], "Ga25": [3.55, -0.78, -1.95], "Ga41": [3.48, 2.04, 0.86], "As36": [-3.56, -2.19, -0.55], "As53": [-0.73, 3.46, 2.31], "Ga32": [0.76, -3.71, -1.87]}}, "change of HSE06's formation energy in a cell of twice the area, eV": 0.09, "higher_forms_without_the_electronic_search": {"r²SCAN": [{"net_spin_moment_mu_B": 1, "new_bonds_angstrom": {"As53–H243": 1.63}}, {"eV_higher": 0.41, "net_spin_moment_mu_B": 1, "new_bonds_angstrom": {"Ga41–H243": 1.81}}]}}, {"charge": "−1", "formation_energy_eV": {"HSE06": 2.41, "HISS": 2.71, "r²SCAN": 2.17}, "in_HSE06": {"net_spin_moment_mu_B": 0, "atoms": [{"atom": "H243", "bonds_angstrom": {"Ga41": 1.67}, "iao_charge": -0.19}, {"atom": "As33", "bonds_angstrom": {"Ga26": 2.428, "Ga25": 2.431, "Ga42": 2.435}, "bond_angles_degrees": [103.0, 104.0, 105.1], "iao_charge": -0.15, "iao_charge_in_the_clean_stack": -0.08}, {"atom": "Ga41", "bonds_angstrom": {"H243": 1.67, "As54": 2.433, "As49": 2.441, "As38": 2.455}, "bond_angles_degrees": [86.1, 87.5, 88.3, 118.6, 119.8, 120.9], "iao_charge": 0.08, "iao_charge_in_the_clean_stack": 0.08}], "new_bonds_angstrom": {"Ga41–H243": 1.67}, "broken_bonds_angstrom": {"As33–Ga41": 2.9}, "largest_move_of_a_host_atom_angstrom": {"within 5 Å": 0.67, "beyond": 0.11}, "included_correction_for_periodic_images_eV": 0.03, "near_atoms_angstrom": {"As37": [-0.74, 0.69, -0.57], "Ga46": [0.69, -0.81, 0.82], "Ga29": [-2.19, -0.73, -1.93], "Ga30": [0.6, 2.13, -2.06], "Ga45": [-2.18, 2.09, 0.84], "As40": [2.16, -2.22, -0.57], "As54": [2.06, 2.33], "As55": [-0.73, -2.2, 2.26], "As23": [-0.65, -2.23, -3.15], "As22": [2.16, 0.72, -3.31], "As38": [2.01, 3.54, -0.67], "Ga41": [3.09, 2.45, 1.24], "Ga25": [3.61, -0.75, -1.91], "As53": [-0.76, 3.45, 2.29], "Ga32": [0.75, -3.73, -1.88], "As36": [-3.6, -2.19], "H243": [2.13, 3.43, 2.2], "As33": [4.78, 0.73, -0.38], "Ga42": [-5.04, -0.74, 0.82], "Ga26": [-5.14, 2.04, -1.85], "As49": [5.03, 3.48, 2.3]}}, "change of HSE06's formation energy in a cell of twice the area, eV": 0.02, "higher_forms_without_the_electronic_search": {"r²SCAN": [{"eV_higher": 0.05, "net_spin_moment_mu_B": 0, "new_bonds_angstrom": {"Ga45–H243": 1.65}, "broken_bonds_angstrom": {"As34–Ga45": 3.01}}, {"eV_higher": 0.47, "net_spin_moment_mu_B": 0, "new_bonds_angstrom": {"As37–H243": 1.67, "Ga46–H243": 1.68}, "broken_bonds_angstrom": {"As37–Ga46": 3.35}}, {"net_spin_moment_mu_B": 0, "new_bonds_angstrom": {"As37–H243": 1.62}}, {"eV_higher": 0.82, "net_spin_moment_mu_B": 0, "new_bonds_angstrom": {"As53–H243": 1.71}}]}}], "agreement_of_the_functionals": {"formation_energies_of_one_sign": "3 of 3"}, "run_times": ["r²SCAN relaxation in our DFT code, 29 runs (242 to 243 atoms): 146 to 1,665 s each on 16 vCPUs (AMD EPYC, AMD EPYC 9755, AMD EPYC 9R45, Intel Xeon, Intel Xeon 6975P-C, Intel Xeon Platinum 8488C).", "search of the defect's forms with the learned potential PET-MAD, 2 runs (243 atoms): 272 to 420 s each on 16 vCPUs (AMD EPYC).", "r²SCAN single point with a search for lower states in our DFT code, 4 runs (242 to 243 atoms): 100 to 707 s each on 32 vCPUs (AMD EPYC, Intel Xeon).", "r²SCAN rough single points on the proposed forms in our DFT code, 4 runs (243 atoms): 45 to 205 s each on 16 vCPUs (Intel Xeon, Intel Xeon 6975P-C).", "relaxations with a learned potential, and not DFT, 6 runs (243 atoms): 4 to 10 s each on one shared H100.", "HSE06 relaxation in our DFT code, 2 runs (242 to 484 atoms): 32 to 51 s each on one H200.", "HSE06 single point with a search for lower states in our DFT code (242 atoms): 48 s on one H200.", "HSE06 relaxation in our DFT code, 3 runs (243 atoms): 246 to 873 s each on 32 vCPUs (AMD EPYC, Intel Xeon).", "HSE06 single point with a search for lower states in our DFT code, 4 runs (243 atoms): 46 to 67 s each on one H100.", "HISS single point with a search for lower states in our DFT code, 3 runs (243 atoms): 61 to 80 s each on one H100.", "HISS single point with a search for lower states in our DFT code (242 atoms): 74 s on one H200.", "TASK single point with a search for lower states in our DFT code, 3 runs (243 atoms): 14 to 20 s each on one H100.", "TASK single point with a search for lower states in our DFT code (242 atoms): 99 s on 32 vCPUs (AMD EPYC).", "HSE06 relaxation in our DFT code, 3 runs (485 atoms): 55 to 102 s each on one H100."]}